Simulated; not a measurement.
{"material": "amorphous In₆₈Ge₁₉Zn₁₃ oxide", "family": "amorphous oxide semiconductors", "design": {"base": "In", "second": "Zn", "second_percent": 13, "third": "Ge", "third_percent": 19, "fourth": null, "fourth_percent": 0}, "nominal_atomic_percent": {"Ge": 7.51, "In": 26.88, "O": 60.47, "Zn": 5.14}, "method": "One cell of this glass, which learned potentials quenched from the melt and DFT then relaxed. One cell's values scatter about the glass's. Springs kept the hot anions from pairing. So fast a quench leaves more disorder than a real glass has, and the composition may really crystallise or unmix. VASP then calculated the cells in r²SCAN+rVV10 at one k-point, without spin. A cell counts as relaxed if no force is over 0.15 eV/Å. A learned potential proposes how the ions follow a strain or a field, and directions in which it slides are pinned. That can leave one cell's modulus a fifth too high. The moduli are Voigt's averages, an upper bound. Neighbours are counted within 1.32 times the cation's usual distance to its three nearest anions, and their means are over the cations. The mean bond length averages each kind of bond's median. The formation energy is from the elements' crystals and molecules, whose runs had their own cutoff and k-meshes, with no correction. The electrons' responses are plain r²SCAN's. The spectrum is of independent electrons on a finer mesh, with the empty bands raised by HSE06's shift. Tauc's line is fitted where α is 30,000 to 200,000 per cm, and no gap is given where it ends well below the cells' lowest transitions. The index is at 633 nm, from ε∞ in a finite field, with that spectrum's dispersion.", "check_against_measurements": {"summary": "Against measurements on dense films and bulk glasses of oxides and oxynitrides, this method's mean error, and its root-mean-square error in a change, were: density 1% low and 5% (45 cases); Young's modulus 18% low and 21% (29 cases); index 1% high and 3% (34 cases); dielectric constant κ 3% low and 37% (76 cases); Tauc gap 13% low and 23% (31 cases, and 1 with no value). Over amorphous materials of all sorts, they were 1% high and 2% for 50 bond lengths, and 1% high and 13% for 53 coordination numbers. No formation energy or thermal conductivity was compared.", "properties": {"density": {"bar": "met", "least_change_taken_as_resolved": "12%"}, "Young's modulus": {"bar": "missed, with an error in a change of 21% (23% among films), against a bar of 11% and 64% for predicting no change", "least_change_taken_as_resolved": "26%"}, "refractive index": {"bar": "missed, with an error in a change of 4.1% among films, against a bar of 3.5% and 19% for predicting no change", "least_change_taken_as_resolved": "7%"}, "dielectric constant κ": {"bar": "missed, with an error in a change of 37% (45% among films), against a bar of 15% and 90% for predicting no change", "least_change_taken_as_resolved": "57%"}, "mean bond length": {"bar": "missed, with an error in a change of 2.7% among films, against a bar of 2% and 22% for predicting no change", "least_change_taken_as_resolved": "4%"}, "mean coordination number": {"bar": "missed, with an error in a change of 13% (15% among films), against a bar of 10% and 69% for predicting no change", "least_change_taken_as_resolved": "17%"}}}, "atoms_in_the_cell": {"Ge": 8, "In": 28, "O": 63, "Zn": 5}, "density_g_per_cm3": 6.303, "youngs_modulus_gpa": 98.911, "mean_coordination": 5.39, "mean_bond_length_angstrom": 2.092, "formation_energy_ev_per_atom": -1.753, "bulk_modulus_gpa": 108.319, "shear_modulus_gpa": 36.693, "failures": [], "structure_from_the_learned_potential": {"cubic_cell_side_angstrom": 11.078, "positions_angstrom": {"Ge": [[4.927, 5.458, 1.848], [7.913, 8.728, 3.191], [9.35, 5.917, 6.082], [1.839, 2.767, 7.693], [10.099, 6.254, 9.614], [3.478, 0.524, 0.328], [4.422, 7.466, 9.035], [7.779, 5.573, 3.266]], "In": [[9.059, 0.373, 10.078], [5.601, 2.746, 4.018], [9.731, 8.767, 0.509], [10.526, 10.464, 4.184], [3.377, 8.074, 5.6], [3.899, 10.344, 8.089], [0.316, 3.557, 10.509], [7.656, 4.822, 10.987], [7.365, 7.816, 9.096], [10.003, 8.707, 7.276], [10.518, 4.27, 2.638], [1.922, 6.389, 0.556], [6.236, 1.897, 8.518], [7.555, 10.869, 6.288], [9.224, 2.93, 8.178], [0.351, 7.241, 3.798], [3.153, 4.852, 4.9], [3.845, 4.163, 10.102], [6.183, 2.019, 0.508], [1.342, 9.371, 10.05], [6.315, 10.012, 0.183], [8.316, 1.122, 2.943], [0.327, 2.841, 5.202], [5.327, 10.552, 3.46], [5.82, 4.787, 7.036], [0.884, 0.062, 6.852], [6.414, 7.727, 5.978], [2.469, 2.909, 2.053]], "O": [[4.622, 3.436, 5.706], [2.675, 0.037, 9.942], [1.78, 8.452, 0.804], [4.806, 3.465, 8.443], [5.519, 4.514, 0.433], [0.428, 6.054, 2.131], [8.484, 6.696, 10.506], [5.588, 8.412, 10.07], [5.888, 6.314, 8.598], [0.266, 2.816, 1.342], [4.266, 4.197, 2.973], [7.823, 0.618, 0.716], [7.289, 2.956, 10.139], [0.549, 5.59, 10.217], [2.481, 4.377, 0.609], [9.748, 6.657, 7.91], [8.162, 9.456, 10.308], [9.895, 10.557, 6.192], [9.371, 8.15, 2.383], [7.36, 3.283, 7.192], [7.498, 7.309, 4.126], [3.76, 6.725, 1.738], [0.98, 9.191, 3.899], [1.889, 3.925, 6.403], [3.452, 6.221, 9.84], [2.676, 9.953, 6.287], [3.047, 8.665, 9.031], [1.522, 3.773, 3.727], [9.683, 2.716, 3.951], [2.011, 3.233, 9.323], [8.162, 0.875, 8.182], [8.398, 10.161, 4.067], [9.417, 5.561, 4.134], [10.782, 10.499, 10.998], [7.339, 1.469, 4.926], [7.849, 8.838, 7.324], [4.082, 1.021, 4.213], [6.134, 9.652, 5.189], [0.183, 2.114, 7.259], [7.619, 6.035, 6.435], [10.284, 1.984, 9.735], [7.022, 4.302, 4.229], [6.486, 6.183, 2.162], [3.719, 9.19, 3.74], [0.352, 9.795, 8.263], [10.076, 0.269, 2.417], [8.558, 4.66, 1.828], [2.187, 0.815, 1.598], [10.246, 7.411, 5.599], [10.698, 7.924, 10.002], [4.751, 6.257, 5.666], [9.451, 4.52, 9.633], [0.99, 0.81, 4.844], [4.402, 10.359, 1.237], [2.078, 6.63, 4.888], [2.706, 1.275, 7.354], [5.415, 0.458, 7.209], [4.788, 8.34, 7.348], [4.059, 2.205, 0.544], [6.606, 9.325, 2.189], [6.247, 1.49, 2.524], [9.857, 4.22, 6.381], [5.462, 0.539, 10.13]], "Zn": [[8.261, 3.206, 5.343], [2.477, 10.672, 4.305], [0.298, 0.789, 1.182], [3.3, 8.693, 1.936], [4.181, 1.525, 6.105]]}}, "structure_relaxed_by_dft": {"cubic_cell_side_angstrom": 11.057, "positions_angstrom": {"Ge": [[4.901, 5.447, 1.84], [7.906, 8.707, 3.194], [9.34, 5.908, 6.072], [1.846, 2.769, 7.695], [10.083, 6.242, 9.59], [3.447, 0.517, 0.357], [4.418, 7.444, 9.023], [7.764, 5.564, 3.257]], "In": [[9.043, 0.358, 10.049], [5.582, 2.739, 4.007], [9.732, 8.753, 0.522], [10.508, 10.469, 4.181], [3.365, 8.076, 5.582], [3.908, 10.334, 8.092], [0.296, 3.546, 10.497], [7.631, 4.82, 10.952], [7.357, 7.798, 9.077], [9.984, 8.699, 7.251], [10.498, 4.259, 2.634], [1.913, 6.382, 0.548], [6.225, 1.888, 8.487], [7.531, 10.848, 6.275], [9.207, 2.916, 8.161], [0.347, 7.247, 3.773], [3.142, 4.853, 4.905], [3.834, 4.142, 10.086], [6.166, 2.016, 0.495], [1.336, 9.356, 10.023], [6.308, 9.991, 0.176], [8.298, 1.12, 2.926], [0.313, 2.854, 5.207], [5.32, 10.536, 3.448], [5.809, 4.774, 7.023], [0.901, 0.065, 6.831], [6.399, 7.709, 5.971], [2.471, 2.908, 2.076]], "O": [[4.602, 3.426, 5.698], [2.648, 0.05, 9.94], [1.757, 8.446, 0.81], [4.789, 3.448, 8.423], [5.509, 4.494, 0.433], [0.421, 6.044, 2.114], [8.474, 6.686, 10.494], [5.583, 8.383, 10.068], [5.892, 6.275, 8.606], [0.284, 2.803, 1.349], [4.249, 4.191, 2.98], [7.804, 0.62, 0.703], [7.269, 2.955, 10.1], [0.554, 5.57, 10.194], [2.503, 4.379, 0.638], [9.742, 6.643, 7.88], [8.159, 9.429, 10.291], [9.873, 10.562, 6.188], [9.368, 8.114, 2.393], [7.347, 3.275, 7.17], [7.484, 7.281, 4.122], [3.747, 6.729, 1.723], [0.986, 9.196, 3.884], [1.886, 3.946, 6.42], [3.428, 6.193, 9.801], [2.689, 9.946, 6.283], [3.052, 8.659, 9.036], [1.512, 3.781, 3.737], [9.658, 2.691, 3.933], [2.005, 3.214, 9.336], [8.15, 0.865, 8.16], [8.386, 10.145, 4.068], [9.405, 5.532, 4.133], [10.768, 10.483, 10.963], [7.306, 1.459, 4.904], [7.834, 8.829, 7.307], [4.057, 1.032, 4.182], [6.125, 9.627, 5.166], [0.189, 2.107, 7.261], [7.602, 6.017, 6.428], [10.255, 1.977, 9.731], [7.004, 4.284, 4.212], [6.464, 6.173, 2.155], [3.724, 9.17, 3.729], [0.367, 9.771, 8.231], [10.041, 0.235, 2.39], [8.543, 4.653, 1.814], [2.184, 0.798, 1.651], [10.223, 7.413, 5.57], [10.685, 7.912, 9.98], [4.737, 6.246, 5.656], [9.421, 4.513, 9.597], [0.99, 0.835, 4.831], [4.404, 10.337, 1.24], [2.067, 6.63, 4.87], [2.713, 1.272, 7.356], [5.414, 0.45, 7.173], [4.792, 8.32, 7.349], [4.044, 2.194, 0.55], [6.612, 9.31, 2.177], [6.223, 1.478, 2.51], [9.859, 4.206, 6.378], [5.452, 0.525, 10.081]], "Zn": [[8.242, 3.193, 5.333], [2.467, 10.671, 4.252], [0.298, 0.786, 1.176], [3.288, 8.681, 1.93], [4.16, 1.509, 6.079]]}}, "run_times": ["melt and quench on the learned potential PET-MAD-S 1.6 (with VASP's single points, to correct its pressure), 6 runs (96 to 104 atoms): 1,970 to 4,663 s each on 16 vCPUs (AMD EPYC, Intel Xeon).", "r²SCAN+rVV10 relaxation in VASP, 6 runs (96 to 104 atoms): 621 to 1,808 s each on 16 vCPUs (AMD EPYC, Intel Xeon).", "r²SCAN response to a field in VASP, 4 runs (96 to 99 atoms): 1,329 to 2,879 s each on 16 vCPUs (AMD EPYC, Intel Xeon).", "r²SCAN+rVV10 force constants in VASP, 4 runs (96 to 99 atoms): 1,477 to 1,649 s each on 16 vCPUs (AMD EPYC, Intel Xeon).", "r²SCAN+rVV10 elastic constants in VASP, 6 runs (96 to 104 atoms): 2,679 to 3,246 s each on 16 vCPUs (AMD EPYC, Intel Xeon).", "HSE06 levels in VASP, 4 runs (96 to 99 atoms): 274 to 343 s each on 16 vCPUs (AMD EPYC).", "r²SCAN optical spectrum in VASP, 4 runs (96 to 99 atoms): 1,155 to 3,544 s each on 16 vCPUs (AMD EPYC, Intel Xeon)."]}